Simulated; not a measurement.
{"formula": "LiCrGe2O6", "space_group": "P2_1/c", "property": "the elastic constants, and the bulk, shear and Young's moduli", "method": {"name": "small strains, starting from the crystal as relaxed in optB86b-vdW", "program": "VASP 6.6.1", "run_in": "optB86b-vdW", "as_run": ["VASP strained the relaxed crystal, in optB86b-vdW."], "in_general": "The cell is strained slightly along each independent direction, its atoms are relaxed, and the elastic constants are read from the stresses, in the ground state's own method and magnetic order. The moduli are Hill's means for a dense polycrystal at 0 K. They say how a perfect crystal gives at first, and nothing of when it yields or breaks. Our DFT code, VASP or ABINIT gives the forces and stresses, and our own scripts fit the constants to them. Outside our DFT code they also relax the atoms, and they correct VASP's stress for its cutoff."}, "notes": ["VASP strained the relaxed crystal, in optB86b-vdW."], "values": {"bulk_modulus_in_GPa": 107, "shear_modulus_in_GPa": 58, "Young's_modulus_in_GPa": 146}, "structure": {"cell": {"a": 9.613, "b": 8.72, "c": 5.338, "beta": 103.07}, "sites": [["Li", "4e", 0.2422, 0.0127, 0.457], ["Cr", "4e", 0.2483, 0.6604, 0.456], ["Ge", "4e", 0.0548, 0.1579, 0.8296], ["Ge", "4e", 0.454, 0.1545, 0.2253], ["O", "4e", 0.1138, 0.1825, 0.1691], ["O", "4e", 0.1332, 0.506, 0.2394], ["O", "4e", 0.1362, 0.667, 0.737], ["O", "4e", 0.3561, 0.6647, 0.1779], ["O", "4e", 0.3816, 0.2044, 0.4941], ["O", "4e", 0.3867, 0.5294, 0.6664]], "relaxed_in": "optB86b-vdW", "starting_structure": "a measured one from the Crystallography Open Database"}, "notes_on_the_results": {"notes": ["Elastic constants in GPa (atoms relaxed under strains of about 1%, x along a and y in the plane of a and b): C₁₁ = 191, C₁₂ = 84.1, C₁₃ = 71.5, C₂₂ = 172, C₂₃ = 63.9, C₃₃ = 168, C₄₄ = 56.7, C₅₅ = 66.6, C₆₆ = 64.0, C₁₅ = 9.0, C₂₅ = 3.8, C₃₅ = −4.5, C₄₆ = 5.2.", "A polycrystal, by Hill's mean: bulk modulus 107 GPa, shear modulus 57.5 GPa, Young's modulus 146 GPa, Poisson's ratio 0.27."]}, "run_times": {"this_calculation": ["The learned potential PET-OMat, finite-difference Hessian to precondition DFT's relaxation, 9 runs (40 atoms): 14 to 19 s each on 4 vCPUs (Intel Xeon), summing to 2.5 min.", "VASP, optB86b-vdW relaxation in a fixed cell for the elastic constants, 9 runs (40 atoms, 54 k-points, spin-polarised): from 21 min (2 steps) to 51 min (4 steps) on 32 vCPUs, summing to 5.5 h.", "Together these used 175 vCPU-hours."]}}